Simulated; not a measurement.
{"formula": "Ga3Sn(BO3)4", "space_group": "R32", "property": "electric field gradients and quadrupole couplings", "method": {"name": "r²SCAN", "program": "dft", "known_error": "In our tests on 74 crystals, none a known magnet or with a U, 83 quadrupole couplings lay typically 10% from the measured ones, but small ones can be far off, and in four salts with nearly degenerate d orbitals Fe's Mössbauer splittings were mostly 1.6 to 3 times too large."}, "notes": ["The gradients are for atoms at rest. Vzz is the tensor's principal value of largest size. A coupling is the size of eQVzz/h, for the isotope's tabulated quadrupole moment Q (Stone, IAEA, INDC(NDS)-0833, 2021). A site's number counts its element's sites in the structure's order.", "Spin–orbit coupling is left out, which can move the gradients at and beside Sn. In our tests it moved some heavy elements' by next to nothing, and Bi's in Bi₂Se₃ by over half.", "The gradients are those of the magnetic state, whose order, uneven filling of the orbitals or slight distortion can give a site a gradient or an asymmetry that the structure's symmetry forbids. Where it makes a site's atoms differ, the largest is given. An NQR line leaves out the hyperfine field of that order, which would split it.", "The remaining notes are on the crystal's structure and ground state.", "A non-collinear magnetic order, of which none was calculated, may be lower.", "r²SCAN can choose the wrong magnetic order, or give one to a crystal that really has none."], "caution": "The crystal's structure or ground state is in some doubt; see the notes after the results.", "structure": {"cell": {"a": 9.467, "c": 7.398}, "sites": [["Ga", "9d", 0.552, 0, 0], ["Sn", "3a", 0, 0, 0], ["B", "3b", 0, 0, 0.5], ["B", "9e", 0.4482, 0, 0.5], ["O", "9e", 0.5925, 0, 0.5], ["O", "9e", 0.8545, 0, 0.5], ["O", "18f", 0.0275, 0.2137, 0.1817]], "relaxed_in": "r²SCAN", "starting_structure": "a calculated one from the Alexandria database"}, "values": {"sites": {"Ga": {"Vzz_1e21_V_per_m2": -1.11, "asymmetry": 0.03, "Vzz_axis": "at 47° to its shortest bond (to O)", "isotope": "69Ga", "quadrupole_coupling_size_MHz": 4.59, "highest_NQR_line_MHz": 2.29}, "Sn": {"Vzz_1e21_V_per_m2": -4.2, "asymmetry": 0.0}, "B1": {"Vzz_1e21_V_per_m2": 2.86, "asymmetry": 0.0, "isotope": "11B", "quadrupole_coupling_size_MHz": 2.81, "highest_NQR_line_MHz": 1.41}, "B2": {"Vzz_1e21_V_per_m2": 2.76, "asymmetry": 0.02, "isotope": "11B", "quadrupole_coupling_size_MHz": 2.71, "highest_NQR_line_MHz": 1.36}, "O1": {"Vzz_1e21_V_per_m2": -7.66, "asymmetry": 0.52, "isotope": "17O", "quadrupole_coupling_size_MHz": 4.74, "highest_NQR_line_MHz": 1.36}, "O2": {"Vzz_1e21_V_per_m2": -9.26, "asymmetry": 0.38, "isotope": "17O", "quadrupole_coupling_size_MHz": 5.73, "highest_NQR_line_MHz": 1.67}, "O3": {"Vzz_1e21_V_per_m2": -8.34, "asymmetry": 0.29, "isotope": "17O", "quadrupole_coupling_size_MHz": 5.16, "highest_NQR_line_MHz": 1.52}}}, "ground_state": {"method": "r²SCAN", "program": "dft", "energy_above_hull_meV_per_atom": 75, "magnetic_order": "antiferromagnetic"}, "notes_on_the_results": {"notes": ["Among the atoms of Ga, Vzz lies along 3 different directions.", "By Löwdin's projections, Ga's p orbital along the axis of Vzz holds 0.43 electrons, and the two across it 0.40 each on average. These counts move charge from anions to cations, so they compare only between sites with like neighbours, and to about 0.03 electron. In our tests an imbalance of under 0.2 electron followed the gradient poorly.", "The remaining notes are on the crystal's structure and ground state.", "In r²SCAN, a gap as narrow as this crystal's is often half the real one, or less.", "By the formula's charges, its Sn has a partly filled s shell, so in the real crystal those ions may split into two valences, and have no moments. In our tests the lowest forms of BaBiO₃, SrBiO₃ and BiO₂ had two Bi sites and no moments."]}, "run_times": {"this_property": ["r²SCAN single point with electric field gradients (40 atoms, 320 k-points, spin-polarised): 53 s on 16 vCPUs (AMD EPYC).", "r²SCAN single point (40 atoms, 320 k-points, spin-polarised): 65 s on 16 vCPUs (AMD EPYC).", "Together these used 31 vCPU-minutes."]}}